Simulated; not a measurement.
{"formula": "ZnSiAs2", "space_group": "I-42d", "property": "point defect", "of": {"defect": "As vacancy"}, "method": {"name": "HSE06 supercell at one k-point, with the atoms held where r²SCAN left them after a search in PBEsol, and corrected for its size", "program": "VASP 6.6.1, with our DFT code for the band gap and the permittivities, and pydefect 0.10.1 for the correction", "known_error": "Seven anion vacancies' levels were 0.5 eV from measured ones on average."}, "notes": ["The remaining notes are on the crystal's structure and ground state.", "The gap in r²SCAN is typically 20 to 30% too narrow, by our tests."], "caution": "Some of these results are doubtful; see the notes after them.", "structure": {"cell": {"a": 5.606, "c": 10.926}, "sites": [["Zn", "4a", 0, 0, 0], ["Si", "4b", 0, 0, 0.5], ["As", "8d", 0.2628, 0.25, 0.125]], "relaxed_in": "r²SCAN", "starting_structure": "a calculated one from the Materials Project"}, "values": {"host_band_gap_eV": 1.77, "stable_charges": [1, 0, -1, -2], "transition_levels": [{"charges": "+1/0", "above_valence_band_eV": 0.56, "below_conduction_band_eV": 1.2}, {"charges": "0/-1", "above_valence_band_eV": 0.6, "below_conduction_band_eV": 1.17}, {"charges": "-1/-2", "above_valence_band_eV": 1.56, "below_conduction_band_eV": 0.2}]}, "ground_state": {"method": "r²SCAN", "program": "our DFT code", "energy_above_hull_meV_per_atom": 0, "magnetic_order": "none"}, "notes_on_the_results": {"notes": ["Charges from +3 to −3 were calculated, in a supercell of 48 atoms whose images lie 10.4 Å apart. There, at one mean-value k-point, away from Γ, VASP relaxed 21 defect structures with PBEsol, and then, with r²SCAN, the best at each charge that the defect held. A relaxation stops, often at its first step in the second functional, once it is predicted to gain under 4 meV more in the first or 8 meV in the second, and that gain is counted. One that runs out of steps may have up to 50 meV left. The size correction (after Kumagai and Oba) uses a static permittivity of 12.6.", "VASP then ran HSE06 on five of the defect's structures and on the perfect cell, with the atoms held. Those are the states that were stable in r²SCAN or might become so, and the hybrid hasn't tested any other charge. The valence-band top is the perfect cell's highest level, moved by r²SCAN's step from its k-point to the true top, and the gap of 1.8 eV is HSE06's by our DFT code.", "As the Fermi level rises through the gap, the defect's charge goes from +1 to 0, then −1, then −2. (+1/0) lies 0.56 eV above the valence-band top and 1.20 eV below the conduction-band bottom. (0/−1) lies 0.60 eV above the valence-band top and 1.17 eV below the conduction-band bottom. (−1/−2) lies 1.56 eV above the valence-band top and 0.20 eV below the conduction-band bottom.", "Counting from the valence-band top, the study from r²SCAN's energies, in the same gap, has (+1/0) at 0.53 eV; (0/−1) at 0.57 eV; (−1/−2) at 1.32 eV; (−2/−3) at 1.73 eV.", "At a charge of +1, its 2 nearest Si (at first 2.37 Å away) move about 0.2 Å inwards, and its 2 nearest Zn (at first 2.45 Å away) move about 0.35 Å outwards. At a charge of 0, with one unpaired electron and 47% of the atoms' spin on two Si, its 2 nearest Si (at first 2.37 Å away) move about 0.25 Å inwards, and its 2 nearest Zn (at first 2.45 Å away) move about 0.3 Å outwards. At a charge of −1, one Zn atom nearby moves 1.6 Å towards the site, and then has 2 Si at 2.45 to 2.56 Å and 1 As at 2.77 Å. At a charge of −2, with one unpaired electron and 48% of the atoms' spin on two Zn, one Zn atom nearby moves 2.6 Å, into the empty site, and then has 2 Si at 2.35 Å and 1 Zn at 2.47 Å.", "That near the conduction-band bottom, and at so high a charge, (−1/−2) may not lie in the gap at all, given the error of the correction for the cell's size.", "At a charge of −2 it has in effect become Zn on As's site beside a vacancy of Zn. No barrier to that change was calculated, so a plain vacancy may persist, with other levels. Only the nearest neighbours are listed, so longer bonds may be left out.", "The charge 0 is stable by only 0.02 eV, which is within this method's error, so it may not be stable at all."]}, "run_times": {"this_property": ["Our DFT code, r²SCAN single point (8 atoms, 75 k-points): 4 s on 4 vCPUs (AMD EPYC).", "Our DFT code, HSE06 single point with band energies (8 atoms, 5×5×5 k-mesh, bands at 3 k-points): 44 s on 16 vCPUs (AMD EPYC).", "Our DFT code, r²SCAN single point with band energies (8 atoms, 5×5×5 k-mesh, bands at 4 k-points): 4 s on 4 vCPUs (AMD EPYC).", "Our DFT code, r²SCAN DFPT Γ-point phonons, permittivity and Born charges with their ground state (8 atoms, 147 k-points, 9×9×9 k-mesh for the density and further k-points of its own for the field's response): 49 s on 16 vCPUs (AMD EPYC).", "pydefect, finite-size charge corrections, 26 runs: 2 s each on 4 vCPUs (AMD EPYC), summing to 52 s.", "Its runs, timed or not, include those on the perfect crystal, and the semilocal search for the defect's structures."]}}